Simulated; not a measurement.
{"formula": "Ag2NiCr3Se8", "space_group": "R-3m", "property": "magnetocrystalline anisotropy and orbital moments", "method": {"name": "r²SCAN with spin–orbit coupling, in the projected form, by second variation, summed by tetrahedra, without the spins' canting", "program": "dft", "known_error": "On 20 ferromagnetic metals in our tests, given their measured structures and orders, it had the measured easy direction for 16 and the anisotropy constant within a factor of two for 10, but another order can reverse its sign. r²SCAN has no unique form for spins that can tilt. On 60 random magnets with small cells, in the DFT code but with smearing, older PAW data and coarser k-meshes, the spin–orbit part in its multicollinear form, which we trust less, differed from the projected form's by a median of 21%, and had the other sign for 6."}, "notes": ["The anisotropy is for 0 K, and includes the dipolar energy. We haven't tested the orbital moments against measurements.", "An element's sites are numbered as they come in the structure.", "The remaining notes are on the crystal's structure and ground state.", "Without a U, r²SCAN can turn an insulating sulfide or selenide with moments into a metal, as r²SCAN did GaV₄S₈ in our tests, though most such metals had no gap in HSE06 either.", "r²SCAN can give a metal moments that are too large, or that the real one lacks, and can choose the wrong order."], "caution": "The crystal's structure or ground state is in some doubt; see the notes after the results.", "structure": {"cell": {"a": 7.458, "c": 18.546}, "sites": [["Ag", "6c", 0, 0, 0.3737], ["Ni", "3a", 0, 0, 0], ["Cr", "9d", 0.5, 0, 0.5], ["Se", "6c", 0, 0, 0.2365], ["Se", "18h", 0.1456, 0.8544, 0.0853]], "relaxed_in": "r²SCAN", "starting_structure": "a calculated one, made by putting other elements into a structure from the Materials Project or the Crystallography Open Database and relaxing it with the learned potential PET-OMat"}, "values": {"anisotropy_constant_MJ_per_m3": -0.17, "anisotropy_energy_meV_per_magnetic_atom": -0.081, "easy_plane_at_right_angles_to": "c", "direction_is_clear_of_the_k_point_error": true, "field_that_turns_it_out_of_the_plane_T": 1.3, "spin_magnetisation_T": 0.33, "orbital_moments_μB": {"spins along c": {"Ag": 0.006, "Ni": 0.025, "Cr": -0.007, "Se1": 0.008, "Se2": 0.007}, "spins along a": {"Ag": 0.006, "Ni": 0.026, "Cr": -0.008, "Se1": 0.008, "Se2": 0.007}}}, "ground_state": {"method": "r²SCAN", "program": "dft", "energy_above_hull_meV_per_atom": 15, "magnetic_order": "ferromagnetic", "kind_of_order_is_decided_in_this_method": false}, "notes_on_the_results": {"notes": ["Spin–orbit coupling is added to the collinear state by second variation. In r²SCAN the spin moments within atomic spheres are Ag −0.06, Ni 0.50, Cr 2.85, Se1 −0.13, Se2 −0.13 μB. The magnetic atoms are taken to be those of Ni and Cr.", "The spins lie in the plane at right angles to c. Along c they cost 0.081 meV per magnetic atom more, so K = −0.174 MJ/m³, to within about 0.063 from the k-points and how they are summed.", "In meV per magnetic atom, the energy along a less that along c is made of −0.066 from spin–orbit coupling in second variation with smearing, +0.003 from removing the smearing and −0.017 from the dipolar fields between the atoms (without a sample's shape). Half the change in each element's spin–orbit energy is Ag +0.028, Ni +0.004, Cr −0.013, Se −0.087. That splits what two elements cause together equally between them, and would add up to the first part if second order were exact.", "Orbital moments are means over a site's atoms, projected on orthogonalised (Löwdin) atomic orbitals, in second variation, and positive where parallel to the atom's spin.", "As a magnet it has no easy axis, and so no magnetic hardness.", "The dipolar part is summed over the spin density of the run without spin–orbit coupling. It leaves out each atom's field on itself, taking an atom to be all the points that lie nearest to it.", "In its projected form, r²SCAN sees the spin density only along the direction that is being tested, so a tilt of the spins away from that direction has no exchange field. Symmetry lets the spins cant when they lie along some of these directions. The projected form leaves out the energy of that canting, which can exceed the whole anisotropy, and reverse its sign.", "The finest k-mesh has 3,375 points. The directions' energies are summed on it by tetrahedra, which have no smearing but converge more slowly with the k-mesh. The density, the spin and orbital moments and the elements' shares have a Gaussian smearing of 0.1 eV. The PAW data and the cutoff, of 528 eV, are the defaults of the DFT code.", "The remaining notes are on the crystal's structure and ground state.", "The magnetic order is undecided, since the lowest states are too close to rank with confidence."]}, "run_times": {"this_property": ["r²SCAN single point (14 atoms, 5×5×5 k-mesh, spin-polarised): 1.8 min on 4 vCPUs (Intel Xeon).", "NumPy and SciPy, dipolar sum over the spin density: 22 s on 4 vCPUs (Intel Xeon).", "r²SCAN single point with force-theorem magnetic anisotropy, continued from the converged state, 2 runs (14 atoms, 5×5×5 k-mesh, spin-polarised): 7.6 min (10×10×10 k-mesh for the non-self-consistent bands) and 20 min (15×15×15 k-mesh for the non-self-consistent bands) on 4 vCPUs (Intel Xeon).", "Together these used 2.0 vCPU-hours."]}}